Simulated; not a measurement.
{"formula": "Au4GaBi", "space_group": "C2/m", "property": "relaxed structure and formation energy", "method": {"name": "r²SCAN", "program": "our DFT code", "known_error": "On alloys and other crystals with few anions or none in our tests, it missed measured formation enthalpies by 0.05 eV per atom and volumes by 1.5% on average. Its competing phases and elements may have used any of our builds. Put on one zero, their energies agreed within 0.13 meV per atom in nine of ten, but about one magnetic run in fifty ended in another state."}, "notes": ["A learned potential took the relaxation's first steps, and DFT finished it. No distortion of lower symmetry was looked for, except any that an order of spins or orbitals brings, so the crystal may be unstable against one.", "The values with spin–orbit coupling rest on a further run, with no atom moved. All the others leave it out. In our tests on six compounds, our DFT code and VASP differed by 0.01 eV per atom on average in the coupling's effect on the formation energy.", "The hull is built from a list of measured and predicted phases of these elements, in the same method. Most of those were relaxed by a learned potential and then loosely by DFT, which in a few left the potential's cell as it was.", "In our tests the cohesive energies of 22 transition metals missed by 0.4 eV per atom on average, and a compound carries its elements' errors in proportion.", "Without spin–orbit coupling, which lowers free atoms of Tl, Pb, Bi and Po, the cohesive energy is too high.", "The states at the Fermi level are averaged over about 0.1 eV.", "A label such as Au1 counts that element's sites, in the structure's order.", "The formation energy is relative to fcc Au, α-Ga and rhombohedral Bi.", "Our list of phases has no other structure of this formula, so none was compared."], "values": {"formation_energy_eV_per_atom": -0.006, "energy_above_hull_meV_per_atom": 76, "cohesive_energy_eV_per_atom": 3.14, "band_gap_eV": 0.0, "states_at_fermi_level_per_eV_per_atom": 0.3, "unenhanced_sommerfeld_coefficient_mJ_per_K2_per_mol_of_atoms": 0.72, "density_g_per_cm3": 13.88, "volume_Å3_per_atom": 21.27, "magnetic_order": "none", "formation_energy_with_spin_orbit_eV_per_atom": 0.007, "band_gap_with_spin_orbit_eV": 0.0, "states_at_fermi_level_with_spin_orbit_per_eV_per_atom": 0.3, "dimensions_of_bonding": 3, "is_polar": false, "nearest_neighbours_Å": {"Au–Ga": 2.56, "Au–Bi": 2.89}, "neighbours": {"Au1": "2 Ga at 2.56 Å, 4 Au (1 at 2.69, 2 at 2.85 and 1 at 2.93 Å) and 2 Bi at 3.06 Å", "Au2": "1 Ga at 2.57 Å, 4 Au (2 at 2.78 and 2 at 2.93 Å) and 3 Bi (1 at 2.89 and 2 at 3.10 Å)", "Au3": "2 Ga at 2.65 and 2.71 Å, 5 Au at 2.76 to 2.93 Å and 1 Bi at 3.36 Å", "Ga": "7 Au at 2.56 to 2.71 Å and 1 Ga at 2.91 Å", "Bi": "7 Au at 2.89 to 3.36 Å"}, "shortest_distances_of_other_pairs_Å": {"Ga–Bi": 3.42, "Bi–Bi": 3.81}, "lowest_mixture_of_other_formulas": [{"formula": "Au3Ga2", "space_group": "Pnma", "share_of_atoms": 0.417, "formation_energy_eV_per_atom": -0.187, "structure_is_from": "Alexandria"}, {"formula": "AuBi", "space_group": "P6_3/mmc", "share_of_atoms": 0.333, "formation_energy_eV_per_atom": -0.012, "structure_is_from": "Alexandria"}, {"formula": "Au", "share_of_atoms": 0.25}], "energy_above_that_mixture_meV_per_atom": 76}, "structure": {"cell": {"a": 14.163, "b": 5.616, "c": 6.454, "beta": 95.93}, "sites": [["Au", "4g", 0, 0.2392, 0], ["Au", "4i", 0.2665, 0, 0.287], ["Au", "8j", 0.1091, 0.2454, 0.3971], ["Ga", "4i", 0.4485, 0, 0.2933], ["Bi", "4i", 0.1773, 0, 0.863]], "relaxed_in": "r²SCAN", "before_relaxation": {"source": "a calculated one from the Alexandria database", "space_group": "C2/m", "cell": {"a": 14.382, "b": 5.665, "c": 6.503, "beta": 95.46}, "sites": [["Au", "4g", 0, 0.2383, 0], ["Au", "4i", 0.2675, 0, 0.2867], ["Au", "8j", 0.1098, 0.2457, 0.3943], ["Ga", "4i", 0.4485, 0, 0.2944], ["Bi", "4i", 0.1797, 0, 0.8611]]}}, "notes_on_the_results": {"notes": ["No lower state came from starting with parallel spins."]}, "run_times": {"relaxation_and_ground_state": ["The learned potential PET-MAD, first guess at the structure, which DFT may not use (12 atoms): 12 s on 4 vCPUs (AMD EPYC).", "Our DFT code, r²SCAN single point, 2 runs (12 atoms): 31 s (36 k-points, spin-polarised) and 33 s (162 k-points, light settings) on 4 vCPUs (Intel Xeon).", "Our DFT code, r²SCAN single point, 3 runs (12 atoms): from 15 s (162 k-points, spin-polarised, light settings) to 22 s (360 k-points) on 16 vCPUs (Intel Xeon), summing to 53 s.", "Our DFT code, r²SCAN relaxation, 2 runs (12 atoms): 31 s (360 k-points, 6 steps) and 37 s (162 k-points, 7 steps) on 16 vCPUs (Intel Xeon).", "Our DFT code, r²SCAN single point with band energies (12 atoms, 192 k-points, bands at 222 k-points): 46 s on 16 vCPUs (Intel Xeon).", "Our DFT code, r²SCAN single point with density of states (12 atoms, 72 k-points, 576-point k-mesh for the density of states): 15 s on 16 vCPUs (Intel Xeon).", "Our DFT code, r²SCAN+SOC single point with density of states (12 atoms, 72 k-points, 576-point k-mesh for the density of states): 74 s on 16 vCPUs (Intel Xeon).", "Together these used 73 vCPU-minutes."]}}